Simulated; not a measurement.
{"formula": "FeTa2O6", "space_group": "P4_2/mnm", "property": "lattice thermal conductivity", "of": {"temperature_K": 300}, "method": {"name": "the phonons' Boltzmann equation with three-phonon, four-phonon and isotope scattering but none by spins, and wave-like tunnelling between branches, on forces from r²SCAN+U", "program": "The DFT code, phono3py 4.13 and FourPhonon 1.3, with our own scripts for the force constants", "known_error": "In our test of r²SCAN near 300 K on 44 crystals that are bonded in three dimensions, it lay typically 13% above single crystals' measured values and 50% above polycrystals', and one in ten was off by a factor of 2. None of those was a metal or a magnet, or held hydrogen."}, "notes": ["The conductivity is a mean over directions, for the perfect lattice as it is at 0 K, whether or not that survives to this temperature.", "The force constants were fitted to the forces in 34 randomly displaced supercells, with Born charges found by perturbation theory with PBEsol+U, on the crystal as relaxed in that, with a U of 3.5 eV on Fe.", "The strongest bonds set the cubic forces' share, which says little of a loosely held atom.", "The carriers' medians are weighted by the heat that each mode carries, and that of the free path needn't be the product of the other two. These medians follow whichever modes still carry the heat, so more scattering can raise them.", "Branches are counted from the lowest at each wavevector.", "The phonons' mesh has 405 wavevectors, and a listed mode's share of the heat is that of all its equivalent wavevectors together. The modes nearest Γ also stand for the longer waves that the mesh misses, so their shares, and those of the lowest frequencies, depend on the mesh.", "Tunnelling between branches is in the conductivity, and is left out of the shares of the heat and of the medians.", "The grains' walls are taken to scatter every phonon. The values by axis within one grain have the bulk crystal's tunnelling.", "The heat capacity and the diffusivity too are the vibrations' alone.", "Wavevectors q are in the reciprocal axes of the conventional cell.", "The values leave out spin–orbit coupling.", "The remaining notes are on the crystal's structure and ground state.", "In our tests on oxides, the gap in r²SCAN with a U missed measured ones by 0.5 eV on average, and was about as often too wide as too narrow.", "r²SCAN+U can choose the wrong magnetic order, or give one to a crystal that really has none."], "structure": {"cell": {"a": 4.77, "c": 9.204}, "sites": [["Fe", "2a", 0, 0, 0], ["Ta", "4e", 0, 0, 0.3307], ["O", "4f", 0.3116, 0.3116, 0], ["O", "8j", 0.2932, 0.2932, 0.32]], "relaxed_in": "r²SCAN+U (U = 2.5 eV on Fe)", "starting_structure": "a measured one from the Crystallography Open Database"}, "values": {"conductivity_W_per_m_K": 6.5, "conductivity_by_axis_W_per_m_K": {"a": 6.9, "b": 6.9, "c": 5.9}, "isotopically_pure_conductivity_W_per_m_K": 6.6, "conductivity_in_100_nm_grains_W_per_m_K": 4.6, "conductivity_by_axis_within_one_100_nm_grain_W_per_m_K": {"a": 5.0, "b": 5.0, "c": 3.7}, "frequency_below_which_heat_is_carried_in_100_nm_grains_cm-1": {"50%": 90, "90%": 286}, "percent_of_heat_by_the_lowest_three_branches_in_100_nm_grains": 35, "lattice_thermal_diffusivity_mm2_per_s": 2.4, "isochoric_heat_capacity_MJ_per_m3_K": 2.73, "heat_carriers": {"median_free_path_nm": 24, "median_speed_km_per_s": 2.9, "median_lifetime_ps": 6.5, "percent_of_heat_capacity_that_carries_half_the_heat": 0.93}, "frequency_below_which_heat_is_carried_cm-1": {"50%": 70, "90%": 249}, "percent_of_heat_by_frequency_cm-1": {"0 to 50": 36, "50 to 100": 36, "100 to 150": 9, "150 to 200": 5, "200 to 250": 4, "250 to 300": 4, "300 to 350": 1, "over 350": 4}, "percent_of_heat_by_branch": {"1": 21, "2": 10, "3": 17, "4": 10, "5": 16, "6": 2, "7 to 54": 24}, "modes_that_carry_the_most_heat": [{"branch": 1, "at": "q = (1/9, 0, 0)", "equivalent_wavevectors": 4, "frequency_cm-1": 24, "speed_km_per_s": 2.9, "lifetime_ps": 110, "percent_of_heat": 6.1}, {"branch": 5, "at": "q = (1/9, 0, 1/5)", "equivalent_wavevectors": 8, "frequency_cm-1": 65, "speed_km_per_s": 5.8, "lifetime_ps": 12, "percent_of_heat": 4.3}, {"branch": 1, "at": "q = (1/9, 0, 1/5)", "equivalent_wavevectors": 8, "frequency_cm-1": 32, "speed_km_per_s": 2.8, "lifetime_ps": 48, "percent_of_heat": 3.9}, {"branch": 5, "at": "q = (0, 0, 1/5)", "equivalent_wavevectors": 2, "frequency_cm-1": 48, "speed_km_per_s": 6.5, "lifetime_ps": 29, "percent_of_heat": 3.5}, {"branch": 3, "at": "q = (1/9, 0, 0)", "equivalent_wavevectors": 4, "frequency_cm-1": 44, "speed_km_per_s": 5.5, "lifetime_ps": 16, "percent_of_heat": 3.1}, {"branch": 1, "at": "q = (1/9, 1/9, 0)", "equivalent_wavevectors": 4, "frequency_cm-1": 26, "speed_km_per_s": 2.2, "lifetime_ps": 120, "percent_of_heat": 3.1}, {"branch": 1, "at": "q = (0, 0, 1/5)", "equivalent_wavevectors": 2, "frequency_cm-1": 22, "speed_km_per_s": 2.9, "lifetime_ps": 120, "percent_of_heat": 2.9}, {"branch": 2, "at": "q = (0, 0, 1/5)", "equivalent_wavevectors": 2, "frequency_cm-1": 22, "speed_km_per_s": 2.9, "lifetime_ps": 120, "percent_of_heat": 2.9}], "heat_capacity_weighted_anharmonic_linewidth_percent_of_frequency": 3.1, "cubic_forces_at_classical_thermal_displacements_percent_of_harmonic": 15, "four_phonon_percent_of_heat_carrying_phonons_scattering": 11, "tunnelling_percent_of_conductivity": 9}, "ground_state": {"method": "r²SCAN+U", "program": "dft", "energy_above_hull_meV_per_atom": 0, "magnetic_order": "antiferromagnetic"}, "notes_on_the_results": {"notes": ["The forces are those of the antiferromagnetic state that was calculated, at 0 K. Its spins or orbitals then have less symmetry than the crystal, so the fit averages the force constants over their domains, and misses the harmonic forces by 0.5%. Heat that the spins carry is left out, and so is their scattering of phonons. That scattering would lower the lattice's part, above all where the spins are disordered. In our test at 300 K, MnF₂, MnO and MnTe, and NiO and Fe₂O₃ with a U, came out at 0.7 to 1.4 times their measured conductivities, but Cr₂O₃ at 3.4 times.", "The conductivity would be 13% higher without four-phonon scattering, and unchanged in the relaxation-time approximation.", "Our own correction for the longest sound waves, which phono3py's mesh samples poorly, gives 13% of the conductivity.", "Tunnelling isn't calculated again for the mean values without four-phonon scattering, with one isotope of each element and in grains, but is held at 0.61 W/(m K).", "By the fitted force constants, the lowest optical mode at Γ is 45 cm⁻¹, moving the atoms mostly perpendicular to c, with 99% of its kinetic energy on Ta; and the lowest mode of the waves that double the cell, at Z, is 42 cm⁻¹, moving the atoms mostly perpendicular to c, with 87% of its kinetic energy on Ta.", "A separate calculation of its harmonic spectrum, by frozen waves, found no imaginary mode at its own wavevectors."]}, "run_times": {"this_property": ["Drawing of randomly displaced supercells: 3 s on 4 vCPUs (AMD EPYC).", "r²SCAN+U single point, 38 runs (spin-polarised): from 57 s (108 atoms, 3 k-points) to 4.7 min (180 atoms, 4 k-points) on 16 vCPUs (AMD EPYC), summing to 82 min.", "PBEsol+U single point, 2 runs (36 atoms, 24 k-points, spin-polarised): 38 to 40 s each on 4 vCPUs (AMD EPYC).", "PBEsol+U single point (36 atoms, 90 k-points, spin-polarised): 31 s on 16 vCPUs (AMD EPYC).", "PBEsol+U search for the lowest filling of the orbitals (36 atoms, 12 k-points, spin-polarised, light settings): 2.4 min on 4 vCPUs (AMD EPYC).", "PBEsol+U relaxation (36 atoms, 24 k-points, spin-polarised, 5 steps): 19 s on 16 vCPUs (AMD EPYC).", "PBEsol+U single point with band energies, 2 runs (36 atoms, 90 k-points, spin-polarised): 38 s (bands at 29 k-points) and 69 s (bands at 56 k-points) on 16 vCPUs (AMD EPYC).", "PBEsol+U DFPT permittivity and Born charges with their ground state (36 atoms, 32 k-points, 32-point k-mesh for the field's response in a reduced basis, spin-polarised): 8.7 min on 16 vCPUs (AMD EPYC).", "phono3py and FourPhonon, phonon Boltzmann transport with three-phonon scattering and randomly sampled four-phonon processes, after a fit of force constants to given forces (18 atoms, 405 three-phonon q-points): 3.2 min on 16 vCPUs (Intel Xeon).", "Together these used 26 vCPU-hours."]}}